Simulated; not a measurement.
{"property": "adsorption energy", "adsorbate": "B2H6", "adsorbate_name": "diborane", "adsorbate_formula": "H6B2", "surface": "bare Ir(111)", "series": ["Adsorption of B2H6 on the close-packed faces of bare metals, changing the metal"], "definition": "The energy of the slab with one adsorbate, less those of the relaxed clean slab and the free adsorbate, so that a negative one means binding. It has no zero-point, thermal or spin–orbit term.", "method": "Plane-wave PAW DFT, with a dipole correction and Gaussian smearing of 0.2 eV, extrapolated to none. r²SCAN+rVV10 relaxed the slabs at a cutoff of 570 eV with a shifted 2×2 mesh, and their energies are single points with a shifted 3×3 mesh. rev-vdW-DF2, vdW-DF2 and RPBE each relaxed the lowest structure and its references again, with no search of its own (so a looser form may be lower in it) and with the slab scaled to its own lattice, at 510 eV (570 for vdW-DF2). The free adsorbate is in a box, at Γ with 0.01 eV of smearing. The DFT code's cutoffs are the middle of a smooth edge, and its single points have its search for lower electronic states. The slab's runs have no spin.", "slab": "The slab was cut from the bulk crystal, with 4 atomic layers. The lowest 2 are held at the bulk's places. Its cell has 64 Ir, and one adsorbate on one side, which is 0.98 per nm².", "search": "The learned potential PET-MAD with D3 and another learned potential proposed poses from 240 starts and 48 further moves. DFT took a few steps in 10 trials, and went on to relax 8. The search was for the whole molecule, and didn't look for its reactions, whose products may lie much lower. Starts were put in contact, so a barrier may lie between the gas and a structure here.", "known_errors": "Against 21 measured energies of atoms, CH₃, CO and NO on late transition metals, most at a higher coverage than ours, r²SCAN+rVV10 failed our check. It missed them by 0.55 eV on average (23% of their mean), always binding too strongly, and changes between like cases by 0.14 eV (38%). The other methods' errors in the energies were 20% in rev-vdW-DF2, 8% in vdW-DF2 and 8% in RPBE. For CO and NO alone r²SCAN+rVV10's error was 51%, and it put CO on another site on 4 of 5 metals where it is measured on top. None of those adsorbates had B. Against the RPA on its own structures, on Cu, Ru, Mo and TiN, r²SCAN+rVV10 bound molecules more strongly by 0.42 eV on average (44%, in 38 cases), and atoms and radicals by 0.45 eV (12%, in 17). rev-vdW-DF2 did so by 21% and 13%. In 70 random cases, two searches that were at least as thorough as this one differed by over 0.05 eV in five (by up to 1.2 eV, or about 50%), and in a sixth only one of them found a minimum with the molecule whole. So a lower structure is missed in a few per cent or more. In 25 cases, 1.3 to 2 times the area moved the energy by 0.02 eV on average (1%), and 0.19 at most. On ten metallic faces two more held layers moved CO's and O's energies by 0.06 eV on average (2%), and by 0.13 at most. ", "outcome": "No start stayed whole when DFT relaxed it, even one that began with no bond to the surface, so there is no value for the whole adsorbate. The rest is for the lowest product of those starts or of the same at other sites, which needn't be the lowest that there is.", "energy_of_that_product_eV": {"vdW-DF2": null}, "why_null": {"vdW-DF2": "It didn't keep this form in that functional. It is split into B2H4 (bonded to the surface's Ir) and 2 × H (bonded to the surface's Ir). Within the adsorbate 3 B–H bonds opened."}, "in_r²SCAN+rVV10": {"geometry": {"about": "A bond here is a distance within 0.4 Å of the sum of two covalent radii, or 0.3 Å with H.", "binding": "It is split into B2H3 (bonded to the surface's Ir) and 3 × H (bonded to the surface's Ir). Within the adsorbate 4 B–H bonds opened.", "bonds_to_the_surface": {"adsorbate B (which had bonds to 4 H) to surface Ir": {"ang": [2.12, 2.14, 2.15, 2.23], "bond_index_ICOBI": [0.67, 0.52, 0.51, 0.39]}, "adsorbate H (which had bonds to 1 B) to surface Ir": {"ang": [1.66, 1.71, 1.87], "bond_index_ICOBI": [0.33, 0.35, 0.24]}, "adsorbate H (which had bonds to 2 B) to surface Ir": {"ang": [1.84, 1.9, 1.91], "bond_index_ICOBI": [0.23, 0.21, 0.2]}}, "height_of_its_lowest_B_over_the_outermost_Ir_ang": 1.72, "its_most_changed_bonds_free_and_adsorbed_ang": {"B–H": [[1.313, 1.338], [1.313, 1.331], [1.188, 1.204], [1.188, 1.198]]}, "largest_move_in_the_slab_but_for_H_ang": {"Ir": 0.16}, "shortest_distance_to_its_periodic_images_ang": 5.51}, "rVV10's_term_within_the_whole_eV": -0.42, "bader_charges_e": {"net_on_the_adsorbate's_atoms": 0.08, "at_its_closest_bonds_before_and_after": {"adsorbate B (which had bonds to 4 H)": [1.89, 1.15], "adsorbate H (which had bonds to 1 B)": [-0.61, -0.23], "adsorbate H (which had bonds to 2 B)": [-0.67, -0.14], "surface Ir": [-0.07, -0.16]}}, "dipole_of_the_free_adsorbate_debye": 0.0, "work_function_clean_and_covered_eV": [5.63, 5.25], "d_band_centre_of_the_clean_site_from_the_fermi_level_eV": {"Ir": -2.32}, "structure": {"about": "In Å, from the slab's nearest atom, with z along the outward normal.", "cell_ang": [[10.844, 0.0, 0.0], [-5.422, 9.391, 0.0], [0.0, 0.0, 28.0]], "adsorbate": ["B -0.58 1.29 1.73", "H 0.14 1.81 2.54", "H -1.56 0.81 2.49", "H 0.03 -0.05 1.65", "B -2.42 1.34 1.62", "H -3.41 -1.10 1.13", "H -1.38 3.96 0.92", "H -3.21 1.82 2.39"], "nearest_atoms_of_the_slab": ["Ir 0.00 0.00 0.00", "Ir -2.79 0.03 -0.01", "Ir -1.39 2.34 0.04", "Ir -4.11 -2.34 -0.10", "Ir -0.01 4.76 -0.11", "Ir -2.78 4.76 -0.11", "Ir -4.15 2.39 -0.12", "Ir -5.51 0.04 -0.14", "Ir -1.38 -2.35 -0.14", "Ir 1.36 2.39 -0.13", "Ir 1.33 -2.33 -0.13", "Ir 2.69 0.02 -0.13", "Ir -1.40 7.08 -0.13", "Ir -2.74 -1.54 -2.31", "Ir -1.39 5.50 -2.30", "Ir -0.04 3.15 -2.29", "Ir -2.74 3.15 -2.29", "Ir -2.74 -4.67 -0.13"]}}, "as_the_other_functionals_relaxed_it": {"rev-vdW-DF2": {"lattice_longer_by_percent": 0.6, "bond_from_its_B_to_Ir_ang": 2.13}, "RPBE": {"lattice_longer_by_percent": 1.4, "bond_from_its_B_to_Ir_ang": 2.14}}, "orbital_levels_from_the_vacuum_eV": {"about": "An empty level within 1.2 eV of the vacuum is left out.", "r²SCAN+rVV10": {"free_adsorbate": {"highest_filled": -8.14, "lowest_empty": -1.6}}}, "runs_below": "They are those on the slab with its adsorbate, and any that ran out of memory. The references' had like inputs, and are left out with their warnings. The first steps were stopped after six on purpose, which the DFT code can call a failure.", "run_times": ["relaxations with a learned potential, and not DFT (72 atoms): 40 s on one shared H100.", "search for poses with the learned potential PET-MAD-S 1.6.0 and D3 (72 atoms): 1,102 s on 16 vCPUs (AMD EPYC).", "r²SCAN+rVV10 first steps from several poses in the DFT code, 3 runs (72 atoms): 503 to 869 s each on 8 vCPUs (AMD EPYC).", "r²SCAN+rVV10 relaxation, 6 runs (72 atoms): 268 to 1,199 s each on 8 vCPUs (AMD EPYC, Intel Xeon).", "r²SCAN+rVV10 single point, 2 runs (72 atoms): 425 to 789 s each on 8 vCPUs (AMD EPYC).", "rev-vdW-DF2 relaxation (72 atoms): 184 s on 8 vCPUs (AMD EPYC).", "rev-vdW-DF2 single point (72 atoms): 135 s on 8 vCPUs (AMD EPYC).", "vdW-DF2 relaxation (72 atoms): 222 s on 8 vCPUs (AMD EPYC).", "vdW-DF2 single point (72 atoms): 132 s on 8 vCPUs (AMD EPYC).", "RPBE relaxation (72 atoms): 94 s on 8 vCPUs (AMD EPYC).", "RPBE single point (72 atoms): 121 s on 8 vCPUs (AMD EPYC)."]}